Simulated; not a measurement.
{"formula": "Y3Ga5HfO14", "space_group": "P321", "property": "electric field gradients and quadrupole couplings", "method": {"name": "r²SCAN", "program": "dft", "known_error": "In our tests on 74 crystals, 83 quadrupole couplings of various elements lay typically 10% from the measured ones, and within 25% four times in five, though small ones can be far off."}, "notes": ["The gradients are for atoms at rest. Vzz is the tensor's principal value of largest size. A coupling is the size of eQVzz/h, for the isotope's tabulated quadrupole moment Q (Stone, IAEA, INDC(NDS)-0833, 2021). A site's number counts its element's sites in the structure's order.", "Spin–orbit coupling is left out, which can move the gradients at and beside Hf. In our tests it moved some heavy elements' by next to nothing, and Bi's in Bi₂Se₃ by over half.", "The remaining notes are on the crystal's structure and ground state.", "The gap in r²SCAN is typically 20 to 30% too narrow, by our tests."], "caution": "Some of these results are doubtful; see the notes after them.", "structure": {"cell": {"a": 8.01, "c": 5.091}, "sites": [["Y", "3e", 0.4253, 0, 0], ["Ga", "2d", "1/3", "2/3", 0.4642], ["Ga", "3f", 0.7537, 0, 0.5], ["Hf", "1a", 0, 0, 0], ["O", "2d", "1/3", "2/3", 0.8186], ["O", "6g", 0.0721, 0.232, 0.7521], ["O", "6g", 0.1338, 0.6718, 0.2874]], "relaxed_in": "r²SCAN", "starting_structure": "a guess, made by putting other elements into another crystal's structure, and relaxing or resizing it with learned potentials"}, "values": {"sites": {"Y": {"Vzz_1e21_V_per_m2": 6.83, "asymmetry": 0.92}, "Ga1": {"Vzz_1e21_V_per_m2": -7.5, "asymmetry": 0.0, "Vzz_axis": "along c (towards a neighbouring O)", "isotope": "69Ga", "quadrupole_coupling_size_MHz": 31.0, "highest_NQR_line_MHz": 15.5}, "Ga2": {"Vzz_1e21_V_per_m2": -5.22, "asymmetry": 0.02, "Vzz_axis": "at 29° to its shortest bond (to O)", "isotope": "69Ga", "quadrupole_coupling_size_MHz": 21.6, "highest_NQR_line_MHz": 10.8}, "Hf": {"Vzz_1e21_V_per_m2": -17.2, "asymmetry": 0.0, "isotope": "177Hf", "quadrupole_coupling_size_MHz": 1401, "highest_NQR_line_MHz": 300}, "O1": {"Vzz_1e21_V_per_m2": 6.01, "asymmetry": 0.0, "isotope": "17O", "quadrupole_coupling_size_MHz": 3.72, "highest_NQR_line_MHz": 1.12}, "O2": {"Vzz_1e21_V_per_m2": 5.61, "asymmetry": 0.34, "isotope": "17O", "quadrupole_coupling_size_MHz": 3.47, "highest_NQR_line_MHz": 1.02}, "O3": {"Vzz_1e21_V_per_m2": -4.61, "asymmetry": 0.59, "isotope": "17O", "quadrupole_coupling_size_MHz": 2.85, "highest_NQR_line_MHz": 0.807}}}, "ground_state": {"method": "r²SCAN", "program": "dft", "energy_above_hull_meV_per_atom": 75, "magnetic_order": "none"}, "notes_on_the_results": {"notes": ["By Löwdin's projections, Ga1's p orbital along the axis of Vzz holds 0.47 electrons, and the two across it 0.43 each on average; Ga2's p orbital along the axis of Vzz holds 0.45 electrons, and the two across it 0.43 each on average. These counts move charge from anions to cations, so they compare only between sites with like neighbours, and to about 0.03 electron. In our tests an imbalance of under 0.2 electron followed the gradient poorly.", "Where the asymmetry is near 1, Vzz's sign and axis say little."]}, "run_times": {"this_property": ["r²SCAN single point with electric field gradients (23 atoms, 180 k-points): 29 s on 4 vCPUs (AMD EPYC).", "r²SCAN single point (23 atoms, 180 k-points): 41 s on 4 vCPUs (AMD EPYC).", "Together these used 4.7 vCPU-minutes."]}}